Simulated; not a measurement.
{"formula": "Sr2SnSbS5", "space_group": "Cmc2_1", "property": "orbital make-up of the electronic states", "method": {"name": "r²SCAN+rVV10, with Löwdin's projections of the states", "program": "our DFT code", "known_error": "In our tests on 61 crystals, our DFT code and VASP agreed within 0.05 eV on a centre and 1 point on a share nine times in ten, but another choice of orbitals often changes a share by 10 to 60% of itself, and typically moves a centre by 0.1 eV, or by 0.3 for an early metal's d and 0.7 for a metal's p."}, "notes": ["Our DFT code projects the states on free atoms' orbitals, made orthogonal by Löwdin's method, and our own script averages over energy, so counts and shares are approximate.", "A shell's centre is the mean energy of the middle 80% of its filled states, over all its element's atoms, and its marks are the means around their 10% and 90% points. Its count includes its share of the bonds, so a formally empty shell has one too.", "Energies are from the Fermi level, and states are counted down to −17 eV. A shell may have gaps between its marks, so its centre is a mean and needn't be a level. Weight in a distant band can pull a mark far out, and the centre too.", "Densities of states are of both spins, and are converged to about 5%, except beside narrow peaks and in dips. Those at the Fermi level are averaged over about 0.1 eV, so beside a steep edge they take in its tail.", "The rest of the states lies in shells that aren't named, such as most elements' outer s, or in no orbital, as between the atoms. Most metals' empty p shells aren't projected on, so their neighbours' counts and shares take in part of that weight.", "The empty d shell of Sr is projected on for the shares, and not for the counts.", "The d shell of Sr is wide enough to take in part of the neighbours' states, so its weight at the Fermi level can be too high.", "These states are calculated without spin–orbit coupling, which would split Sb 5p and Sn 5p."], "structure": {"cell": {"a": 4.349, "b": 17.538, "c": 11.864}, "sites": [["Sr", "4a", 0, 0.1127, 0], ["Sr", "4a", 0, 0.1275, 0.3783], ["Sn", "4a", 0, 0.4432, 0.2324], ["Sb", "4a", 0, 0.2199, 0.6599], ["S", "4a", 0, 0.0387, 0.6375], ["S", "4a", 0, 0.2832, 0.0212], ["S", "4a", 0, 0.3149, 0.327], ["S", "4a", 0, 0.3588, 0.6852], ["S", "4a", 0, 0.4946, 0.9155]], "relaxed_in": "r²SCAN+rVV10", "starting_structure": "a calculated one from the Alexandria database"}, "values": {"filled_shells": {"Sn 5s": {"electrons_per_atom": 1.4, "centre_eV": -8.35, "lower_mark_eV": -14.8, "upper_mark_eV": -1.1}, "Sn 5p": {"electrons_per_atom": 2.0, "centre_eV": null, "lower_mark_eV": null, "upper_mark_eV": -2.4}, "Sb 5s": {"electrons_per_atom": 1.9, "centre_eV": -9.31, "lower_mark_eV": -14.5, "upper_mark_eV": -2.1}, "Sb 5p": {"electrons_per_atom": 2.4, "centre_eV": null, "lower_mark_eV": null, "upper_mark_eV": -2.3}, "S 3p": {"electrons_per_atom": 4.9, "centre_eV": -3.86, "lower_mark_eV": -6.2, "upper_mark_eV": -2.4}}, "states_at_the_fermi_level_per_eV_per_atom": 0.2, "mean_states_per_eV_per_atom_in_ranges_from_the_fermi_level": {"−1.5 to 0 eV": 0.074, "−0.3 to 0 eV": 0.13, "0 to 0.3 eV": 0.19, "0 to 1.5 eV": 0.26}, "shares_at_the_fermi_level_percent": {"Sb 5p": 38, "S 3p": 29, "Sn 5s": 9, "Sr 4d": 6, "Sn 5p": 5, "the rest": 13}, "states_at_the_fermi_level_per_eV_per_atom_of_its_element": {"Sr 4d": 0.056, "Sn 5s": 0.16, "Sn 5p": 0.091, "Sb 5s": 0.005, "Sb 5p": 0.69, "S 3p": 0.1}}, "ground_state": {"method": "r²SCAN+rVV10", "program": "our DFT code", "energy_above_hull_meV_per_atom": 92, "magnetic_order": "none"}, "notes_on_the_results": {"notes": ["Part of Sn 5p lies far down, among the s bands, which pull its lower mark down to −14.2 eV, and can pull its centre too, which comes out at −7.01 eV, so neither is given as a value.", "Part of Sb 5p lies far down, among the s bands, which pull its lower mark down to −12.7 eV, and can pull its centre too, which comes out at −5.63 eV, so neither is given as a value.", "Within 1.5 eV of the Fermi level the density of states, per eV and atom and averaged over about 0.1 eV, is highest (0.76) at +1.45 eV. Within 1.5 eV of the Fermi level it is lowest (0.024) at −1.35 eV."]}, "run_times": {"this_property": ["Our DFT code, r²SCAN+rVV10 single point with density of states, 2 runs (18 atoms, 243 k-points, 1,536-point k-mesh for the density of states): 2.6 to 2.8 min each on 16 vCPUs (AMD EPYC).", "Of these, the runs added for the analysis of the shells (methods run: r²SCAN+rVV10) used 42 vCPU-minutes.", "Of these, the runs added for the analysis of the Fermi level (methods run: r²SCAN+rVV10) used 45 vCPU-minutes.", "A calculation may also rest on runs that weren't added for it."]}}